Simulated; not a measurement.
{"series": "Selective deposition: BuNH₂ [butylamine] on each surface", "what_changes": "the surface", "about": "These values are gathered from the members' own records, and the series may have further members that aren't given here. A pair of members is compared in the methods that have both. The methods disagree on it if two put it in opposite orders, each by more than any stated margin, and it's otherwise too close to tell if one is within that margin. Signs are counted likewise. A percentage is null where the mean size is within the margin. Agreement between methods doesn't show that they're right.", "quantities": [{"quantity": "the whole molecule's adsorption energy, in eV", "methods_and_checks": ["Plane-wave PAW DFT on slabs in the DFT code. Learned potentials proposed the structures, r²SCAN+rVV10 converged them, and any other method is a single point on those. Energies have no zero-point terms. The fastest of the searched reactions is taken for each member, by transition-state theory at 250 °C and 10 Pa, so its sort can change along the series. No rate can exceed the gas's collisions with a site. A star marks what is bound to the surface, and an amorphous face is one small patch, whose sites may not be typical. A product can fall back until its by-product leaves, or until a further step uses it up, which is assumed to take a second. An H atom that splits off an arriving molecule on a metal is assumed not to return. This method's transition states missed our check against measurements: r²SCAN+rVV10 put 18 of 19, mostly of small molecules on silicon and metals, lower against the gas than experiments do, and was off by 0.38 eV on average (76% of their mean size, or 3.7 decades in a rate at 250 °C), and rev-vdW-DF2 by 0.30 eV (59%). A second check judged r²SCAN+rVV10's mean errors by pass marks that we fixed beforehand. Its measurements are mostly of small molecules, and its desorptions mostly of weakly bound ones, near 200 K. The 55 free-energy barriers to desorption from metals were 22% off, mostly too high, which passes, but is no better than guessing one value for all (rev-vdW-DF2 was 30% off, mostly too low, and misses). Without Au and Ag r²SCAN+rVV10's error is 32%, which would miss. The 31 on bare oxides and graphite were 18% off, which passes (rev-vdW-DF2 was 29% off, and misses). The 20 prefactors of desorption were 1.5 decades off, mostly too high, which only just passes, but is no better than guessing one value for all. The 16 free-energy barriers to a first reaction on metals were 26% off, mostly too low, which misses (rev-vdW-DF2 was 26% off, mostly too low, and misses). The 14 free-energy barriers to a layer's decomposition on metals were 51% off, mostly too high, which misses, and is no better than guessing one value for all (rev-vdW-DF2 was 50% off, and misses). The worst was four times too high, in a perfect layer that left its fragments no free site, and 3 more layers gave no value. The 10 chances that a precursor reacts at a collision were 4.2 decades off, too high in 8, which misses, and is no better than guessing one value for all (rev-vdW-DF2 was 4.0 decades off, too high in 8, and misses). About half of those references are our estimates from the dose that saturates a face, whereas the calculation is for its best site. The 12 chances that H₂ or CH₄ reacts at a collision with a metal were 1.6 decades off, too high in 12, which passes (rev-vdW-DF2 was 1.0 decades off, too high in 10, and passes). The 43 full layers' densities were 27% off, which misses. On metals the outcome was right for 42 of 43 molecules that react on heating, and 18 of 27 that leave whole, which misses. Another 5 of its slowest cases hadn't ended. No rate was checked for a precursor of Mo, Ru or Hf, on a native oxide, or for any precursor on a layer. These are calculated steps on ideal slabs, and no forecast of whether or where a film grows, even where the methods agree. A rule that we built on such steps called 22 of 50 published cases of selective deposition rightly (44%), where always saying “no selectivity” gets 25."], "members": [{"member": "amorphous Al₂O₃ with 7.2 OH per nm²", "r²SCAN+rVV10": -1.68, "rev-vdW-DF2": -1.57, "optB88-vdW": -1.78, "HSE06-D3(BJ)": -1.69, "ωB97M-V": -1.73}, {"member": "amorphous HfO₂ with 6.7 OH per nm²", "r²SCAN+rVV10": -1.5, "rev-vdW-DF2": -1.3, "optB88-vdW": -1.52, "HSE06-D3(BJ)": -1.57, "ωB97M-V": -1.57}, {"member": "amorphous SiO₂ with 4.1 OH per nm²", "r²SCAN+rVV10": -1.31, "rev-vdW-DF2": -1.29, "optB88-vdW": -1.5, "HSE06-D3(BJ)": -1.35, "ωB97M-V": -1.23}, {"member": "amorphous Si₃N₄ with 4.3 NH₂ and 4.3 NH per nm²", "r²SCAN+rVV10": -0.91, "rev-vdW-DF2": -0.82, "optB88-vdW": -0.95, "HSE06-D3(BJ)": -0.92, "ωB97M-V": -0.92}, {"member": "bare Cu(111)", "r²SCAN+rVV10": -1.23, "rev-vdW-DF2": -1.0, "optB88-vdW": -1.09}, {"member": "bare Mo(110)", "r²SCAN+rVV10": -1.66, "rev-vdW-DF2": -1.5, "optB88-vdW": -1.57}, {"member": "bare Ru(0001)", "r²SCAN+rVV10": -1.85, "rev-vdW-DF2": -1.6, "optB88-vdW": -1.65}, {"member": "bare TiN(100)", "r²SCAN+rVV10": -1.34, "rev-vdW-DF2": -1.19, "optB88-vdW": -1.32}, {"member": "bare W(110)", "r²SCAN+rVV10": -1.8, "rev-vdW-DF2": -1.6, "optB88-vdW": -1.64}, {"member": "methylated amorphous SiO₂ (a model of SiOCH), with 2.8 Si–CH₃ and 1.4 OH per nm²", "r²SCAN+rVV10": -1.05, "rev-vdW-DF2": -1.03, "optB88-vdW": -1.24, "HSE06-D3(BJ)": -1.12, "ωB97M-V": -1.04}], "agreement": {"margin": 0.03, "all methods": {"on_each_member's_sign": {"agree": 10, "disagree": 0}, "on_each_pair's_order": {"agree": 38, "disagree": 3, "too_close_to_tell": 4}}, "rev-vdW-DF2 against r²SCAN+rVV10": {"on_each_member's_sign": {"agree": 10, "disagree": 0}, "on_each_pair's_order": {"agree": 38, "disagree": 0, "too_close_to_tell": 7}, "mean_difference": 0.143, "mean_absolute_difference_as_percent_of_the_mean_size": 10.0, "mean_absolute_difference_in_changes_between_members_as_percent_of_their_mean_size": 25.5}, "optB88-vdW against r²SCAN+rVV10": {"on_each_member's_sign": {"agree": 10, "disagree": 0}, "on_each_pair's_order": {"agree": 38, "disagree": 3, "too_close_to_tell": 4}, "mean_difference": 0.007, "mean_absolute_difference_as_percent_of_the_mean_size": 8.0, "mean_absolute_difference_in_changes_between_members_as_percent_of_their_mean_size": 44.2}, "HSE06-D3(BJ) against r²SCAN+rVV10": {"on_each_member's_sign": {"agree": 5, "disagree": 0}, "on_each_pair's_order": {"agree": 10, "disagree": 0}, "mean_difference": -0.04, "mean_absolute_difference_as_percent_of_the_mean_size": 3.1, "mean_absolute_difference_in_changes_between_members_as_percent_of_their_mean_size": 9.0}, "ωB97M-V against r²SCAN+rVV10": {"on_each_member's_sign": {"agree": 5, "disagree": 0}, "on_each_pair's_order": {"agree": 10, "disagree": 0}, "mean_difference": -0.008, "mean_absolute_difference_as_percent_of_the_mean_size": 3.4, "mean_absolute_difference_in_changes_between_members_as_percent_of_their_mean_size": 18.1}}}, {"quantity": "the energy of the fastest reaction's top, from the reactants, in eV", "methods_and_checks": ["Plane-wave PAW DFT on slabs in the DFT code. Learned potentials proposed the structures, r²SCAN+rVV10 converged them, and any other method is a single point on those. Energies have no zero-point terms. The fastest of the searched reactions is taken for each member, by transition-state theory at 250 °C and 10 Pa, so its sort can change along the series. No rate can exceed the gas's collisions with a site. A star marks what is bound to the surface, and an amorphous face is one small patch, whose sites may not be typical. A product can fall back until its by-product leaves, or until a further step uses it up, which is assumed to take a second. An H atom that splits off an arriving molecule on a metal is assumed not to return. This method's transition states missed our check against measurements: r²SCAN+rVV10 put 18 of 19, mostly of small molecules on silicon and metals, lower against the gas than experiments do, and was off by 0.38 eV on average (76% of their mean size, or 3.7 decades in a rate at 250 °C), and rev-vdW-DF2 by 0.30 eV (59%). A second check judged r²SCAN+rVV10's mean errors by pass marks that we fixed beforehand. Its measurements are mostly of small molecules, and its desorptions mostly of weakly bound ones, near 200 K. The 55 free-energy barriers to desorption from metals were 22% off, mostly too high, which passes, but is no better than guessing one value for all (rev-vdW-DF2 was 30% off, mostly too low, and misses). Without Au and Ag r²SCAN+rVV10's error is 32%, which would miss. The 31 on bare oxides and graphite were 18% off, which passes (rev-vdW-DF2 was 29% off, and misses). The 20 prefactors of desorption were 1.5 decades off, mostly too high, which only just passes, but is no better than guessing one value for all. The 16 free-energy barriers to a first reaction on metals were 26% off, mostly too low, which misses (rev-vdW-DF2 was 26% off, mostly too low, and misses). The 14 free-energy barriers to a layer's decomposition on metals were 51% off, mostly too high, which misses, and is no better than guessing one value for all (rev-vdW-DF2 was 50% off, and misses). The worst was four times too high, in a perfect layer that left its fragments no free site, and 3 more layers gave no value. The 10 chances that a precursor reacts at a collision were 4.2 decades off, too high in 8, which misses, and is no better than guessing one value for all (rev-vdW-DF2 was 4.0 decades off, too high in 8, and misses). About half of those references are our estimates from the dose that saturates a face, whereas the calculation is for its best site. The 12 chances that H₂ or CH₄ reacts at a collision with a metal were 1.6 decades off, too high in 12, which passes (rev-vdW-DF2 was 1.0 decades off, too high in 10, and passes). The 43 full layers' densities were 27% off, which misses. On metals the outcome was right for 42 of 43 molecules that react on heating, and 18 of 27 that leave whole, which misses. Another 5 of its slowest cases hadn't ended. No rate was checked for a precursor of Mo, Ru or Hf, on a native oxide, or for any precursor on a layer. These are calculated steps on ideal slabs, and no forecast of whether or where a film grows, even where the methods agree. A rule that we built on such steps called 22 of 50 published cases of selective deposition rightly (44%), where always saying “no selectivity” gets 25."], "members": [{"member": "amorphous Al₂O₃ with 7.2 OH per nm²", "note": "OH* + BuNH₂ → C₄H₁₀N* + H₂O. In r²SCAN+rVV10 its products lie 0.49 eV above that top, which can matter more to its rate. Another reaction is quicker, but mostly turns back (BuNH₂ → C₄H₁₀N* + H*, by N–H scission).", "r²SCAN+rVV10": 0.02, "rev-vdW-DF2": 0.06, "optB88-vdW": -0.09, "HSE06-D3(BJ)": 0.0, "ωB97M-V": 0.06}, {"member": "amorphous HfO₂ with 6.7 OH per nm²", "note": "OH* + BuNH₂ → C₄H₁₀N* + H₂O. In r²SCAN+rVV10 its products lie 0.78 eV above that top, which can matter more to its rate.", "r²SCAN+rVV10": -0.24, "rev-vdW-DF2": -0.12, "optB88-vdW": -0.26, "HSE06-D3(BJ)": -0.32, "ωB97M-V": -0.16}, {"member": "amorphous SiO₂ with 4.1 OH per nm²", "note": "OH* + BuNH₂ → C₄H₁₀N* + H₂O. Another proposed path, which might be lower, came to nothing in DFT. ", "r²SCAN+rVV10": 0.35, "rev-vdW-DF2": 0.36, "optB88-vdW": 0.27, "HSE06-D3(BJ)": 0.43, "ωB97M-V": 0.46}, {"member": "amorphous Si₃N₄ with 4.3 NH₂ and 4.3 NH per nm²", "note": "BuNH₂ → C₄H₁₁N*, with new covalent bonds, with further changes of bonds. Bonds other than its own changed too, and the energies include that.", "r²SCAN+rVV10": 0.08, "rev-vdW-DF2": 0.15, "optB88-vdW": 0.05, "HSE06-D3(BJ)": 0.1, "ωB97M-V": 0.11}, {"member": "bare Cu(111)", "note": "BuNH₂ → C₄H₁₀N* + H*, by C–H scission.", "r²SCAN+rVV10": 0.08, "rev-vdW-DF2": 0.23, "optB88-vdW": 0.19}, {"member": "bare Mo(110)", "note": "BuNH₂ → C₄H₁₀N* + H*, by C–H scission.", "r²SCAN+rVV10": -1.05, "rev-vdW-DF2": -0.89, "optB88-vdW": -0.86}, {"member": "bare Ru(0001)", "note": "BuNH₂ → C₄H₁₀N* + H*, by C–H scission.", "r²SCAN+rVV10": -1.25, "rev-vdW-DF2": -1.01, "optB88-vdW": -0.93}, {"member": "bare TiN(100)", "note": "BuNH₂ → C₄H₁₀N* + H*, by C–H scission, on the face's metal atoms. Another reaction is quicker, but mostly turns back (BuNH₂ → C₄H₁₀N* + H*, by N–H scission, with the H going to the face's N).", "rev-vdW-DF2": 0.59, "optB88-vdW": 0.46}, {"member": "bare W(110)", "note": "BuNH₂ → C₄H₁₀N* + H*, by C–H scission.", "r²SCAN+rVV10": -1.25, "rev-vdW-DF2": -1.02, "optB88-vdW": -0.96}, {"member": "methylated amorphous SiO₂ (a model of SiOCH), with 2.8 Si–CH₃ and 1.4 OH per nm²", "note": "OH* + BuNH₂ → C₄H₁₀N* + H₂O.", "r²SCAN+rVV10": 0.49, "rev-vdW-DF2": 0.49, "optB88-vdW": 0.32, "HSE06-D3(BJ)": 0.49, "ωB97M-V": 0.54}]}, {"quantity": "the fastest reaction's barrier from the bound molecule, in eV", "methods_and_checks": ["Plane-wave PAW DFT on slabs in the DFT code. Learned potentials proposed the structures, r²SCAN+rVV10 converged them, and any other method is a single point on those. Energies have no zero-point terms. The fastest of the searched reactions is taken for each member, by transition-state theory at 250 °C and 10 Pa, so its sort can change along the series. No rate can exceed the gas's collisions with a site. A star marks what is bound to the surface, and an amorphous face is one small patch, whose sites may not be typical. A product can fall back until its by-product leaves, or until a further step uses it up, which is assumed to take a second. An H atom that splits off an arriving molecule on a metal is assumed not to return. This method's transition states missed our check against measurements: r²SCAN+rVV10 put 18 of 19, mostly of small molecules on silicon and metals, lower against the gas than experiments do, and was off by 0.38 eV on average (76% of their mean size, or 3.7 decades in a rate at 250 °C), and rev-vdW-DF2 by 0.30 eV (59%). A second check judged r²SCAN+rVV10's mean errors by pass marks that we fixed beforehand. Its measurements are mostly of small molecules, and its desorptions mostly of weakly bound ones, near 200 K. The 55 free-energy barriers to desorption from metals were 22% off, mostly too high, which passes, but is no better than guessing one value for all (rev-vdW-DF2 was 30% off, mostly too low, and misses). Without Au and Ag r²SCAN+rVV10's error is 32%, which would miss. The 31 on bare oxides and graphite were 18% off, which passes (rev-vdW-DF2 was 29% off, and misses). The 20 prefactors of desorption were 1.5 decades off, mostly too high, which only just passes, but is no better than guessing one value for all. The 16 free-energy barriers to a first reaction on metals were 26% off, mostly too low, which misses (rev-vdW-DF2 was 26% off, mostly too low, and misses). The 14 free-energy barriers to a layer's decomposition on metals were 51% off, mostly too high, which misses, and is no better than guessing one value for all (rev-vdW-DF2 was 50% off, and misses). The worst was four times too high, in a perfect layer that left its fragments no free site, and 3 more layers gave no value. The 10 chances that a precursor reacts at a collision were 4.2 decades off, too high in 8, which misses, and is no better than guessing one value for all (rev-vdW-DF2 was 4.0 decades off, too high in 8, and misses). About half of those references are our estimates from the dose that saturates a face, whereas the calculation is for its best site. The 12 chances that H₂ or CH₄ reacts at a collision with a metal were 1.6 decades off, too high in 12, which passes (rev-vdW-DF2 was 1.0 decades off, too high in 10, and passes). The 43 full layers' densities were 27% off, which misses. On metals the outcome was right for 42 of 43 molecules that react on heating, and 18 of 27 that leave whole, which misses. Another 5 of its slowest cases hadn't ended. No rate was checked for a precursor of Mo, Ru or Hf, on a native oxide, or for any precursor on a layer. These are calculated steps on ideal slabs, and no forecast of whether or where a film grows, even where the methods agree. A rule that we built on such steps called 22 of 50 published cases of selective deposition rightly (44%), where always saying “no selectivity” gets 25."], "members": [{"member": "amorphous Al₂O₃ with 7.2 OH per nm²", "note": "OH* + BuNH₂ → C₄H₁₀N* + H₂O. In r²SCAN+rVV10 its products lie 0.49 eV above that top, which can matter more to its rate. Another reaction is quicker, but mostly turns back (BuNH₂ → C₄H₁₀N* + H*, by N–H scission).", "r²SCAN+rVV10": 1.69, "rev-vdW-DF2": 1.64, "optB88-vdW": 1.69, "HSE06-D3(BJ)": 1.69, "ωB97M-V": 1.8}, {"member": "amorphous HfO₂ with 6.7 OH per nm²", "note": "OH* + BuNH₂ → C₄H₁₀N* + H₂O. In r²SCAN+rVV10 its products lie 0.78 eV above that top, which can matter more to its rate.", "r²SCAN+rVV10": 1.26, "rev-vdW-DF2": 1.19, "optB88-vdW": 1.25, "HSE06-D3(BJ)": 1.25, "ωB97M-V": 1.41}, {"member": "amorphous SiO₂ with 4.1 OH per nm²", "note": "OH* + BuNH₂ → C₄H₁₀N* + H₂O. Another proposed path, which might be lower, came to nothing in DFT. ", "r²SCAN+rVV10": 1.67, "rev-vdW-DF2": 1.64, "optB88-vdW": 1.77, "HSE06-D3(BJ)": 1.78, "ωB97M-V": 1.69}, {"member": "amorphous Si₃N₄ with 4.3 NH₂ and 4.3 NH per nm²", "note": "BuNH₂ → C₄H₁₁N*, with new covalent bonds, with further changes of bonds. Bonds other than its own changed too, and the energies include that.", "r²SCAN+rVV10": 0.99, "rev-vdW-DF2": 0.97, "optB88-vdW": 1.0, "HSE06-D3(BJ)": 1.02, "ωB97M-V": 1.03}, {"member": "bare Cu(111)", "note": "BuNH₂ → C₄H₁₀N* + H*, by C–H scission.", "r²SCAN+rVV10": 1.31, "rev-vdW-DF2": 1.23, "optB88-vdW": 1.29}, {"member": "bare Mo(110)", "note": "BuNH₂ → C₄H₁₀N* + H*, by C–H scission.", "r²SCAN+rVV10": 0.62, "rev-vdW-DF2": 0.61, "optB88-vdW": 0.7}, {"member": "bare Ru(0001)", "note": "BuNH₂ → C₄H₁₀N* + H*, by C–H scission.", "r²SCAN+rVV10": 0.59, "rev-vdW-DF2": 0.6, "optB88-vdW": 0.72}, {"member": "bare TiN(100)", "note": "BuNH₂ → C₄H₁₀N* + H*, by C–H scission, on the face's metal atoms. Another reaction is quicker, but mostly turns back (BuNH₂ → C₄H₁₀N* + H*, by N–H scission, with the H going to the face's N).", "rev-vdW-DF2": 1.77, "optB88-vdW": 1.79}, {"member": "bare W(110)", "note": "BuNH₂ → C₄H₁₀N* + H*, by C–H scission.", "r²SCAN+rVV10": 0.55, "rev-vdW-DF2": 0.58, "optB88-vdW": 0.69}, {"member": "methylated amorphous SiO₂ (a model of SiOCH), with 2.8 Si–CH₃ and 1.4 OH per nm²", "note": "OH* + BuNH₂ → C₄H₁₀N* + H₂O.", "r²SCAN+rVV10": 1.54, "rev-vdW-DF2": 1.52, "optB88-vdW": 1.56, "HSE06-D3(BJ)": 1.61, "ωB97M-V": 1.57}]}, {"quantity": "the fastest reaction's effective free-energy barrier G at 250 °C and 10 Pa, in eV, such that its rate for a site is (kT/h) exp(−G/kT)", "methods_and_checks": ["Plane-wave PAW DFT on slabs in the DFT code. Learned potentials proposed the structures, r²SCAN+rVV10 converged them, and any other method is a single point on those. Energies have no zero-point terms. The fastest of the searched reactions is taken for each member, by transition-state theory at 250 °C and 10 Pa, so its sort can change along the series. No rate can exceed the gas's collisions with a site. A star marks what is bound to the surface, and an amorphous face is one small patch, whose sites may not be typical. A product can fall back until its by-product leaves, or until a further step uses it up, which is assumed to take a second. An H atom that splits off an arriving molecule on a metal is assumed not to return. This method's transition states missed our check against measurements: r²SCAN+rVV10 put 18 of 19, mostly of small molecules on silicon and metals, lower against the gas than experiments do, and was off by 0.38 eV on average (76% of their mean size, or 3.7 decades in a rate at 250 °C), and rev-vdW-DF2 by 0.30 eV (59%). A second check judged r²SCAN+rVV10's mean errors by pass marks that we fixed beforehand. Its measurements are mostly of small molecules, and its desorptions mostly of weakly bound ones, near 200 K. The 55 free-energy barriers to desorption from metals were 22% off, mostly too high, which passes, but is no better than guessing one value for all (rev-vdW-DF2 was 30% off, mostly too low, and misses). Without Au and Ag r²SCAN+rVV10's error is 32%, which would miss. The 31 on bare oxides and graphite were 18% off, which passes (rev-vdW-DF2 was 29% off, and misses). The 20 prefactors of desorption were 1.5 decades off, mostly too high, which only just passes, but is no better than guessing one value for all. The 16 free-energy barriers to a first reaction on metals were 26% off, mostly too low, which misses (rev-vdW-DF2 was 26% off, mostly too low, and misses). The 14 free-energy barriers to a layer's decomposition on metals were 51% off, mostly too high, which misses, and is no better than guessing one value for all (rev-vdW-DF2 was 50% off, and misses). The worst was four times too high, in a perfect layer that left its fragments no free site, and 3 more layers gave no value. The 10 chances that a precursor reacts at a collision were 4.2 decades off, too high in 8, which misses, and is no better than guessing one value for all (rev-vdW-DF2 was 4.0 decades off, too high in 8, and misses). About half of those references are our estimates from the dose that saturates a face, whereas the calculation is for its best site. The 12 chances that H₂ or CH₄ reacts at a collision with a metal were 1.6 decades off, too high in 12, which passes (rev-vdW-DF2 was 1.0 decades off, too high in 10, and passes). The 43 full layers' densities were 27% off, which misses. On metals the outcome was right for 42 of 43 molecules that react on heating, and 18 of 27 that leave whole, which misses. Another 5 of its slowest cases hadn't ended. No rate was checked for a precursor of Mo, Ru or Hf, on a native oxide, or for any precursor on a layer. These are calculated steps on ideal slabs, and no forecast of whether or where a film grows, even where the methods agree. A rule that we built on such steps called 22 of 50 published cases of selective deposition rightly (44%), where always saying “no selectivity” gets 25."], "members": [{"member": "amorphous Al₂O₃ with 7.2 OH per nm²", "note": "OH* + BuNH₂ → C₄H₁₀N* + H₂O. In r²SCAN+rVV10 its products lie 0.49 eV above that top, which can matter more to its rate. Another reaction is quicker, but mostly turns back (BuNH₂ → C₄H₁₀N* + H*, by N–H scission). In r²SCAN+rVV10 that rate is 10^-2.7 s⁻¹.", "rev-vdW-DF2": 1.57, "optB88-vdW": 1.6, "HSE06-D3(BJ)": 1.58, "ωB97M-V": 1.68}, {"member": "amorphous HfO₂ with 6.7 OH per nm²", "note": "OH* + BuNH₂ → C₄H₁₀N* + H₂O. In r²SCAN+rVV10 its products lie 0.78 eV above that top, which can matter more to its rate. In r²SCAN+rVV10 that rate is 10^-1.9 s⁻¹.", "rev-vdW-DF2": 1.56, "optB88-vdW": 1.47, "HSE06-D3(BJ)": 1.43, "ωB97M-V": 1.51}, {"member": "amorphous SiO₂ with 4.1 OH per nm²", "note": "OH* + BuNH₂ → C₄H₁₀N* + H₂O. Another proposed path, which might be lower, came to nothing in DFT. In r²SCAN+rVV10 that rate is 10^-5.0 s⁻¹.", "r²SCAN+rVV10": 1.87, "rev-vdW-DF2": 1.87, "optB88-vdW": 1.82, "HSE06-D3(BJ)": 1.95, "ωB97M-V": 1.98}, {"member": "amorphous Si₃N₄ with 4.3 NH₂ and 4.3 NH per nm²", "note": "BuNH₂ → C₄H₁₁N*, with new covalent bonds, with further changes of bonds. Bonds other than its own changed too, and the energies include that. In r²SCAN+rVV10 that rate is 10^-2.9 s⁻¹.", "r²SCAN+rVV10": 1.65, "rev-vdW-DF2": 1.72, "optB88-vdW": 1.62, "HSE06-D3(BJ)": 1.67, "ωB97M-V": 1.68}, {"member": "bare Cu(111)", "note": "BuNH₂ → C₄H₁₀N* + H*, by C–H scission. In r²SCAN+rVV10 that rate is 10^0.4 s⁻¹. By r²SCAN+rVV10 at 250 °C its H could return within a second, so its rate holds only if that H is carried off.", "r²SCAN+rVV10": 1.31, "rev-vdW-DF2": 1.47, "optB88-vdW": 1.43}, {"member": "bare Mo(110)", "note": "BuNH₂ → C₄H₁₀N* + H*, by C–H scission. In r²SCAN+rVV10 that rate is 10^4.4 s⁻¹.", "r²SCAN+rVV10": 0.89, "rev-vdW-DF2": 0.89, "optB88-vdW": 0.89}, {"member": "bare Ru(0001)", "note": "BuNH₂ → C₄H₁₀N* + H*, by C–H scission. In r²SCAN+rVV10 that rate is 10^4.4 s⁻¹. By r²SCAN+rVV10 at 250 °C its H could return within a second, so its rate holds only if that H is carried off.", "r²SCAN+rVV10": 0.89, "rev-vdW-DF2": 0.89, "optB88-vdW": 0.89}, {"member": "bare TiN(100)", "note": "BuNH₂ → C₄H₁₀N* + H*, by C–H scission, on the face's metal atoms. Another reaction is quicker, but mostly turns back (BuNH₂ → C₄H₁₀N* + H*, by N–H scission, with the H going to the face's N). No value is given, since a reaction is crossed far faster than any lasts, so that the rate would rest on what happens next."}, {"member": "bare W(110)", "note": "BuNH₂ → C₄H₁₀N* + H*, by C–H scission. In r²SCAN+rVV10 that rate is 10^4.4 s⁻¹.", "r²SCAN+rVV10": 0.89, "rev-vdW-DF2": 0.89, "optB88-vdW": 0.89}, {"member": "methylated amorphous SiO₂ (a model of SiOCH), with 2.8 Si–CH₃ and 1.4 OH per nm²", "note": "OH* + BuNH₂ → C₄H₁₀N* + H₂O. In r²SCAN+rVV10 that rate is 10^-6.0 s⁻¹.", "r²SCAN+rVV10": 1.97, "rev-vdW-DF2": 1.97, "optB88-vdW": 1.8, "HSE06-D3(BJ)": 1.97, "ωB97M-V": 2.02}]}]}